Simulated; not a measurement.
{"formula": "MgSO3", "space_group": "P2_1/c", "property": "relaxed structure and formation energy", "method": {"name": "r²SCAN", "program": "dft", "known_error": "On oxides and halides in our tests, it missed measured formation enthalpies by 0.07 eV per atom and volumes by 1% on average. Its competing phases and elements may have used any of our builds. Put on one zero, their energies agreed within 0.13 meV per atom in nine of ten, but about one magnetic run in fifty ended in another state."}, "notes": ["The hull is built from a list of measured and predicted phases of these elements, in the same method. Most of those were relaxed by a learned potential and then loosely by DFT, which in a few left the potential's cell as it was.", "A label such as Mg1 counts that element's sites, in the structure's order.", "The formation energy is relative to hcp Mg, orthorhombic S₈ and O₂ molecules.", "The relaxed crystal is itself among the listed phases, one from the Materials Project.", "The gap in r²SCAN is typically 20 to 30% too narrow, by our tests."], "structure": {"cell": {"a": 5.277, "b": 11.952, "c": 8.048, "beta": 100.59}, "sites": [["Mg", "4e", 0.1047, 0.2457, 0.1594], ["Mg", "4e", 0.3395, 0.5779, 0.1163], ["S", "4e", 0.0762, 0.5183, 0.7426], ["S", "4e", 0.4923, 0.6764, 0.5056], ["O", "4e", 0.0427, 0.5996, 0.2597], ["O", "4e", 0.1077, 0.0805, 0.6596], ["O", "4e", 0.277, 0.7338, -0.009], ["O", "4e", 0.255, 0.2396, 0.9248], ["O", "4e", 0.3273, 0.5131, 0.8732], ["O", "4e", 0.4605, 0.1608, 0.1763]], "relaxed_in": "r²SCAN", "before_relaxation": {"source": "a calculated one from the Materials Project", "space_group": "P2_1/c", "cell": {"a": 5.345, "b": 11.992, "c": 8.093, "beta": 99.89}, "sites": [["Mg", "4e", 0.1205, 0.2438, 0.1538], ["Mg", "4e", 0.3313, 0.5787, 0.1181], ["S", "4e", 0.0883, 0.5214, 0.7428], ["S", "4e", 0.4754, 0.6739, 0.5155], ["O", "4e", 0.0266, 0.5979, 0.2604], ["O", "4e", 0.0977, 0.0817, 0.6572], ["O", "4e", 0.2559, 0.7386, 0.0014], ["O", "4e", 0.279, 0.2422, 0.9186], ["O", "4e", 0.3382, 0.5177, 0.8718], ["O", "4e", 0.4749, 0.1561, 0.1663]]}}, "values": {"formation_energy_eV_per_atom": -2.003, "energy_above_hull_meV_per_atom": 91, "cohesive_energy_eV_per_atom": 4.64, "band_gap_eV": 5.34, "gap_is_direct": true, "least_direct_gap_eV": 5.34, "density_g_per_cm3": 2.78, "volume_Å3_per_atom": 12.47, "magnetic_order": "none", "dimensions_of_bonding": 3, "is_polar": false, "nearest_neighbours_Å": {"S–O": 1.53, "Mg–O": 2.06}, "neighbours": {"Mg1 and Mg2": "6 O at 2.06 to 2.32 Å [distorted MgO₆ trigonal prism; more O from 2.93 Å]", "S1 and S2": "3 O at 1.53 to 1.55 Å", "O1, O2, O3, O4, O5 and O6": "1 S at 1.53 to 1.55 Å and 2 Mg at 2.06 to 2.32 Å"}, "shortest_distances_of_other_pairs_Å": {"Mg–Mg": 3.32}, "lowest_mixture_of_other_formulas": [{"formula": "MgSO4", "space_group": "Cmcm", "share_of_atoms": 0.8, "formation_energy_eV_per_atom": -2.123, "structure_is_from": "the Materials Project"}, {"formula": "MgO", "space_group": "Fm-3m", "share_of_atoms": 0.133, "formation_energy_eV_per_atom": -2.973, "structure_is_from": "the Materials Project"}, {"formula": "S", "share_of_atoms": 0.067}], "energy_above_that_mixture_meV_per_atom": 91}, "measured": ["Measured on MgSO3 (phase not stated): formation enthalpy -2.09 eV/atom (298 K).", "Measured on MgSO3 (phase not stated): formation enthalpy -241 kcal/mol (298 K).", "Measured on MgSO3 (phase not stated): formation enthalpy -241 kcal/mol, or -2.09 eV/atom (298 K)."], "notes_on_the_results": {"notes": ["DFT reaches this structure both by itself and after a learned potential has taken the relaxation's first steps. No distortion of lower symmetry was looked for, except any that an order of spins or orbitals brings, so the crystal may be unstable against one.", "Through its 6 O, Mg1 shares an edge with 1 S, and corners with 6 Mg (Mg–O–Mg 114 to 145°) and 4 S. Through its 6 O, Mg2 shares edges with 1 Mg and 1 S, and corners with 4 Mg (Mg–O–Mg 114 to 145°) and 4 S. Through its 3 O, each S shares an edge with 1 Mg, and corners with 4 Mg.", "Another structure of this formula, one from the Materials Project in space group R-3, lies 15 meV per atom below the crystal. That structure has a formation energy of −2.018 eV per atom and 11.8 Å³ per atom, and is listed with 30 atoms in its primitive cell. On its own mesh of k-points, that structure's gap is 5.3 eV in r²SCAN.", "No moments survive from a start with parallel spins.", "The band gap is direct, at a point near k = (0, 0.22, 0). The valence bands are as high at Γ, to within 0.01 eV. Here k is in the reciprocal axes of the conventional cell."]}, "run_times": {"relaxation_and_ground_state": ["The learned potential PET-MAD, first guess at the structure, which DFT may not use (40 atoms): 22 s on 4 vCPUs (AMD EPYC).", "r²SCAN single point, 3 runs (40 atoms): from 23 s to 26 s (both of those: 24 k-points, spin-polarised) on 16 vCPUs (Intel Xeon), summing to 74 s.", "r²SCAN relaxation, 2 runs (40 atoms, 7 steps): 18 s (12 k-points) and 30 s (24 k-points) on 16 vCPUs (Intel Xeon).", "r²SCAN single point with band energies, 2 runs (40 atoms, 24 k-points): 20 s (bands at 16 k-points) and 25 s (bands at 75 k-points) on 16 vCPUs (Intel Xeon).", "Together these used 46 vCPU-minutes."]}}